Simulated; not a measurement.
{"property": "hyperfine couplings of a paramagnetic defect, as ESR and ENDOR would see them", "host": "zinc-blende InP", "formula": "InP", "defect": "Ga on a site of P", "symbol": "Ga_P", "charge": 3, "spin_S": "1/2", "method": "Every coupling is calculated by DFT, and not measured, in the plane-wave PAW program VASP 6.6.1 (a patched build), with the tensors as in Szász, Hornos, Marsman and Gali (Phys. Rev. B 88, 075202). Each is under its method's name: the screened hybrid HSE06; DD-PBE0, an unscreened hybrid with a share of 1/ε∞ = 0.103 of exact exchange (with ε∞ from r²SCAN in our DFT code); the meta-GGA r²SCAN; or the GGA PBEsol. With less exact exchange a trapped carrier tends to spread further. The cell has 216 sites, on r²SCAN's lattice from our DFT code, with one mean-value k-point, a cutoff of 280 eV and the PAW files Ga_GW, In and P_GW. The starting structure and the spin came from an earlier search over sites, shapes and spins, in r²SCAN and HSE06 in our DFT code. HSE06 relaxed it at that spin, aiming at forces under 0.05 eV/Å. Each method was then made self-consistent at that one structure and spin, from HSE06's orbitals. To show the one k-point's error, which is probably smaller in the hybrids, PBEsol was also run on a 2×2×2 Monkhorst–Pack mesh. It leaves out the frozen core's polarisation at Ga, In and P. No quadrupole coupling is given for Ga and In, as the field gradient there depends too much on the PAW file or on spin–orbit coupling. The calculation is scalar-relativistic, with no spin–orbit coupling, and so has no g shift and no orbital term. It has no vibrations either. Nuclear spins, moments and abundances are from EasySpin's table, after Stone (IAEA INDC(NDS)-0658 and 0650).", "lab_check": "For nuclei other than transition-metal guests' own, the method passed its check against 73 measured couplings of 45 centres: HSE06's median error in a coupling's size was 7%, with 65 within 30%. DD-PBE0's was 7%, r²SCAN's 10% and PBEsol's 19%. HSE06's median error in 16 measured quadrupole couplings' sizes was 8%, and 58 of 71 centres had the point group of their source's model. Signs weren't checked, and many of the measured values were read from abstracts or from others' tables. Another 8 measured centres have no finished calculation.", "known_error": "In tests in HSE06 on a few centres, the largest coupling of the atom with the most spin changed by up to 7% in a cell twice as large (5 centres, in SiC, AlN, Si₃N₄ and HfO₂), by up to 3% with a higher cutoff and finer grids (9 centres), and by under 1% when relaxed further (10). In the first two of those tests, weaker couplings changed by up to 11% and 6%. All of those were at the Γ point. For five more centres in smaller cells of InGaZnO₄, In₂O₃ and ZnO, three of them at a mean-value point, the higher cutoff and finer grids changed none by over 4%. In narrower gaps the spin reaches further, and the errors are larger: for Se⁺ in Si, in PBEsol, 512 sites on a mesh changed the nearest Si's coupling by about 20%, and a weaker one by over a factor of two. Each PAW file was tested on a few small radicals or free ions, against all-electron X2C in PySCF in the same functional, with the coupling's operator by our own code. Each isotope below has VASP's error in a for the worst test with s-like spin, and for the worst with pure p or d spin, whose a comes from polarisation alone, where there was such a test. Those errors are percentages of the all-electron HSE06 value, and a positive one lies on the side away from zero. With p or d spin, much of r²SCAN's and PBEsol's difference from HSE06 in a is this error in the core's treatment, so b and the atoms' spins compare the functionals more fairly. The field gradients weren't tested in that way. Quadrupole couplings of B, Zn, Ga, Ge and In may be somewhat off. Searching 61 defects again, with three times the random moves, found a lower state at 7 of their 183 stable charges (4%).", "definitions": "Couplings are for H = S·A·I, with the state's whole spin S, and include the sign of the isotope's magnetic moment. The isotropic part a is the contact term. The axial part b is half of the dipolar principal value of largest size, so an axial tensor has a + 2b along its axis and a − b across it. At g = 2, 28.0 MHz splits a line by 1 mT. Vzz is the electric field gradient's principal value of largest size, and η is |Vxx − Vyy|/|Vzz|. In the methods other than HSE06, b and Vzz are from the principal values whose axes lie nearest to HSE06's. An atom's spin is the net spin, in electrons, of all the space that is nearer to it than to any other atom, so a vacancy's is shared among its neighbours. The parts by angular momentum are those within its PAW sphere, which misses much of a diffuse orbital and can take in some of a neighbour's. Places are in Å from the defect's middle. They and the axes are in the Cartesian frame of the primitive cell below. A small v is a vacancy.", "notes": ["In the search this charge was never the lowest, at any Fermi level in the gap, so it would be seen only out of equilibrium, as after light or irradiation."], "structure_in_HSE06": {"in_words": "One Ga lies between the sites, with 3 P at 2.67 to 3.21 Å and 3 In at 2.78 to 3.02 Å. A 4-fold site of P is empty, 1.56 Å from the Ga.", "atoms_as_element_x_y_z_spin": ["Ga -0.39 0.48 -0.48 0.28", "P 0.28 2.30 -2.30 -0.01", "In -1.20 1.20 2.08 0.14", "In -1.19 -2.08 -1.20 0.14", "In 2.40 1.30 -1.30 0.00", "In 2.18 -2.27 2.27 0.00", "P -2.67 -0.46 -2.52 0.09", "P -2.67 2.52 0.46 0.09"]}, "spin_on_all_atoms_by_element": {"HSE06": {"Ga": 0.28, "In": 0.35, "P": 0.36}, "DD-PBE0": {"Ga": 0.27, "In": 0.34, "P": 0.39}, "r²SCAN": {"Ga": 0.27, "In": 0.34, "P": 0.4}, "PBEsol": {"Ga": 0.25, "In": 0.34, "P": 0.41}, "PBEsol on the mesh": {"Ga": 0.25, "In": 0.35, "P": 0.4}}, "isotopes": {"⁶⁹Ga": {"I": "3/2", "γ/2π_MHz/T": 10.248, "Q_barn": 0.171, "natural_abundance_percent": 60.108, "tests_on_radicals": {"with s-like spin": {"all_electron_a_in_HSE06_MHz": 1783, "VASP's_error_percent": {"HSE06": 1, "r²SCAN": -4, "PBEsol": 1}}, "with pure p spin": {"all_electron_a_in_HSE06_MHz": -310, "VASP's_error_percent": {"HSE06": 6, "r²SCAN": 39, "PBEsol": 2}}, "VASP's_error_in_b_in_HSE06_percent": 3}}, "¹¹⁵In": {"I": "9/2", "γ/2π_MHz/T": 9.386, "Q_barn": 0.77, "natural_abundance_percent": 95.71, "tests_on_radicals": {"with s-like spin": {"all_electron_a_in_HSE06_MHz": 3007, "VASP's_error_percent": {"HSE06": -1, "r²SCAN": 1, "PBEsol": 4}}, "with pure p spin": {"all_electron_a_in_HSE06_MHz": -489, "VASP's_error_percent": {"HSE06": 8, "r²SCAN": 53, "PBEsol": 2}}, "VASP's_error_in_b_in_HSE06_percent": 2}}, "³¹P": {"I": "1/2", "γ/2π_MHz/T": 17.251, "natural_abundance_percent": 100.0, "tests_on_radicals": {"with s-like spin": {"all_electron_a_in_HSE06_MHz": 1159, "VASP's_error_percent": {"HSE06": 2, "r²SCAN": -4, "PBEsol": 3}}, "with pure p spin": {"all_electron_a_in_HSE06_MHz": 131, "VASP's_error_percent": {"HSE06": 14, "r²SCAN": -21, "PBEsol": 31}}, "VASP's_error_in_b_in_HSE06_percent": -1}}}, "about_the_shells": "No symmetry was imposed on the runs. The approximate point group has those of the crystal's operations that keep the nearby atoms within 0.07 Å (0.2 Å in a flexible network, if its bonds match), and the main spins and their couplings within 15%, in HSE06 or on a mesh if one was run. Spins and tensors are averaged over it, since the supercell and its k-point often have less symmetry than the defect. Where they split like nuclei by more than that, the group found is too low. A shell is the nuclei of one element that lie about as far from the defect's middle and whose principal values match within about 5% of the largest, by symmetry or by chance. Its values are their mean, and its place, neighbours and axis are those of one of them. Only the defect's own atoms, those with the most spin and the most strongly coupled are given, and none that lies nearly as close to the defect's image in the next cell. The values are for one frozen structure, whose spin can be gathered on fewer atoms than ESR finds. A real centre that hops or tunnels between like distortions shows their average, and one on another of the host's sites may differ.", "approximate_point_group": "Cs", "shells": [{"nucleus": "⁶⁹Ga", "count": 1, "role": "the defect's own and the one with the most spin in HSE06", "place_Å": "-0.39 0.48 -0.48", "neighbours": "1 P at 2.67 Å and 3 In at 2.78 to 3.02 Å", "spin_on_each_atom": {"HSE06": 0.284, "DD-PBE0": 0.268, "r²SCAN": 0.266, "PBEsol": 0.246, "PBEsol on the mesh": 0.246}, "spin_in_its_sphere_in_HSE06": {"s": -0.012, "p": 0.205, "d": 0.009}, "isotropic_a_MHz": {"HSE06": -277, "DD-PBE0": -211, "r²SCAN": -261, "PBEsol": -118, "PBEsol on the mesh": -120}, "axial_b_MHz": {"HSE06": 85.4, "DD-PBE0": 79.3, "r²SCAN": 85.7, "PBEsol": 70.4, "PBEsol on the mesh": 70.0}, "principal_values_in_HSE06_MHz": [-371, -355, -107], "axis_of_b_in_HSE06": "0.00 0.71 0.71"}, {"nucleus": "¹¹⁵In", "count": 2, "place_Å": "-1.20 1.20 2.08", "from_the_nearest_atom_with_the_most_spin_Å": 2.78, "neighbours": "3 P at 2.51 to 2.56 Å and 1 Ga at 2.78 Å", "spin_on_each_atom": {"HSE06": 0.137, "DD-PBE0": 0.13, "r²SCAN": 0.129, "PBEsol": 0.121, "PBEsol on the mesh": 0.123}, "spin_in_its_sphere_in_HSE06": {"s": 0.015, "p": 0.111, "d": 0.015}, "isotropic_a_MHz": {"HSE06": 258, "DD-PBE0": 273, "r²SCAN": 251, "PBEsol": 306, "PBEsol on the mesh": 321}, "axial_b_MHz": {"HSE06": 66.8, "DD-PBE0": 63.0, "r²SCAN": 65.5, "PBEsol": 57.0, "PBEsol on the mesh": 57.5}, "principal_values_in_HSE06_MHz": [391, 194, 189], "axis_of_b_in_HSE06": "-0.57 0.50 0.65"}, {"nucleus": "³¹P", "count": 2, "place_Å": "-2.67 -0.46 -2.52", "from_the_nearest_atom_with_the_most_spin_Å": 3.21, "neighbours": "4 In at 2.56 to 2.59 Å", "spin_on_each_atom": {"HSE06": 0.086, "DD-PBE0": 0.083, "r²SCAN": 0.086, "PBEsol": 0.078, "PBEsol on the mesh": 0.079}, "spin_in_its_sphere_in_HSE06": {"s": 0.006, "p": 0.044, "d": 0.001}, "isotropic_a_MHz": {"HSE06": 117, "DD-PBE0": 111, "r²SCAN": 133, "PBEsol": 113, "PBEsol on the mesh": 114}, "axial_b_MHz": {"HSE06": 29.0, "DD-PBE0": 27.8, "r²SCAN": 28.7, "PBEsol": 25.4, "PBEsol on the mesh": 25.6}, "principal_values_in_HSE06_MHz": [175, 88.7, 86.9], "axis_of_b_in_HSE06": "0.73 -0.16 0.66"}, {"nucleus": "¹¹⁵In", "count": 2, "place_Å": "-4.13 4.01 2.00", "from_the_nearest_atom_with_the_most_spin_Å": 5.72, "neighbours": "4 P at 2.54 to 2.59 Å", "spin_on_each_atom": {"HSE06": 0.018, "DD-PBE0": 0.018, "r²SCAN": 0.018, "PBEsol": 0.018, "PBEsol on the mesh": 0.018}, "spin_in_its_sphere_in_HSE06": {"s": 0.003, "p": 0.015, "d": 0.004}, "isotropic_a_MHz": {"HSE06": 50.2, "DD-PBE0": 53.3, "r²SCAN": 52.5, "PBEsol": 61.3, "PBEsol on the mesh": 66.5}, "axial_b_MHz": {"HSE06": 10.1, "DD-PBE0": 9.78, "r²SCAN": 10.2, "PBEsol": 9.36, "PBEsol on the mesh": 9.23}, "principal_values_in_HSE06_MHz": [70.3, 40.7, 39.5], "axis_of_b_in_HSE06": "-0.50 0.55 0.67"}, {"nucleus": "³¹P", "count": 2, "place_Å": "0.42 2.52 3.47", "from_the_nearest_atom_with_the_most_spin_Å": 4.52, "neighbours": "4 In at 2.51 to 2.58 Å", "spin_on_each_atom": {"HSE06": 0.044, "DD-PBE0": 0.045, "r²SCAN": 0.047, "PBEsol": 0.047, "PBEsol on the mesh": 0.044}, "spin_in_its_sphere_in_HSE06": {"s": 0.002, "p": 0.023, "d": 0.001}, "isotropic_a_MHz": {"HSE06": 33.8, "DD-PBE0": 32.2, "r²SCAN": 44.2, "PBEsol": 34.9, "PBEsol on the mesh": 38.7}, "axial_b_MHz": {"HSE06": 15.7, "DD-PBE0": 16.3, "r²SCAN": 16.9, "PBEsol": 16.5, "PBEsol on the mesh": 15.1}, "principal_values_in_HSE06_MHz": [65.3, 18.8, 17.4], "axis_of_b_in_HSE06": "0.15 0.65 0.75"}, {"nucleus": "³¹P", "count": 2, "place_Å": "-5.55 -0.47 -5.46", "from_the_nearest_atom_with_the_most_spin_Å": 7.23, "neighbours": "4 In at 2.54 to 2.56 Å", "spin_on_each_atom": {"HSE06": 0.017, "DD-PBE0": 0.018, "r²SCAN": 0.019, "PBEsol": 0.018, "PBEsol on the mesh": 0.019}, "spin_in_its_sphere_in_HSE06": {"s": 0.001, "p": 0.009}, "isotropic_a_MHz": {"HSE06": 19.2, "DD-PBE0": 18.4, "r²SCAN": 23.5, "PBEsol": 19.9, "PBEsol on the mesh": 21.5}, "axial_b_MHz": {"HSE06": 5.94, "DD-PBE0": 6.09, "r²SCAN": 6.32, "PBEsol": 6.1, "PBEsol on the mesh": 6.35}, "principal_values_in_HSE06_MHz": [31.1, 13.5, 13.1], "axis_of_b_in_HSE06": "0.66 -0.38 0.65"}, {"nucleus": "¹¹⁵In", "count": 2, "place_Å": "-1.14 0.93 -4.03", "from_the_nearest_atom_with_the_most_spin_Å": 3.66, "neighbours": "4 P at 2.53 to 2.63 Å", "spin_on_each_atom": {"HSE06": 0.003, "DD-PBE0": 0.003, "r²SCAN": 0.003, "PBEsol": 0.004, "PBEsol on the mesh": 0.004}, "spin_in_its_sphere_in_HSE06": {"s": 0.001, "p": 0.001}, "isotropic_a_MHz": {"HSE06": 22.9, "DD-PBE0": 23.2, "r²SCAN": 26.3, "PBEsol": 23.2, "PBEsol on the mesh": 24.0}, "axial_b_MHz": {"HSE06": 1.49, "DD-PBE0": 1.45, "r²SCAN": 1.61, "PBEsol": 1.36, "PBEsol on the mesh": 1.4}, "principal_values_in_HSE06_MHz": [25.9, 22.4, 20.5], "axis_of_b_in_HSE06": "0.40 0.56 0.72"}, {"nucleus": "¹¹⁵In", "count": 2, "place_Å": "-1.11 -4.95 -3.99", "from_the_nearest_atom_with_the_most_spin_Å": 6.51, "neighbours": "4 P at 2.54 to 2.58 Å", "spin_on_each_atom": {"HSE06": 0.007, "DD-PBE0": 0.008, "r²SCAN": 0.007, "PBEsol": 0.008, "PBEsol on the mesh": 0.009}, "spin_in_its_sphere_in_HSE06": {"s": 0.001, "p": 0.006, "d": 0.003}, "isotropic_a_MHz": {"PBEsol": 19.6, "PBEsol on the mesh": 32.8}, "axial_b_MHz": {"HSE06": 4.29, "DD-PBE0": 4.38, "r²SCAN": 4.48, "PBEsol": 4.43, "PBEsol on the mesh": 4.41}, "principal_values_in_HSE06_MHz": [22.6, 10.0, 9.43], "axis_of_b_in_HSE06": "0.66 0.51 0.56"}], "agreement_between_methods": {"about": "Each is against HSE06. The overlap is 1 − Σ|s − s′|/Σ(|s| + |s′|) over all atoms, and is 1 where their spins are the same. The counts and the mean are over the shells above that have a principal value of 5 MHz or more in HSE06, and the mean is of the changes' sizes, in the principal value whose axis lies nearest to that of HSE06's largest.", "DD-PBE0": {"overlap_of_the_atoms'_spins": 0.96, "shells_with_the_same_sign_of_a": "8 of 8", "same_strongest_shell": true, "mean_change_in_the_largest_principal_value_percent": 5}, "r²SCAN": {"overlap_of_the_atoms'_spins": 0.96, "shells_with_the_same_sign_of_a": "8 of 8", "same_strongest_shell": true, "mean_change_in_the_largest_principal_value_percent": 9}, "PBEsol": {"overlap_of_the_atoms'_spins": 0.92, "shells_with_the_same_sign_of_a": "8 of 8", "same_strongest_shell": true, "mean_change_in_the_largest_principal_value_percent": 14}}, "host_crystal": {"space_group": "F-43m", "primitive_cell_Å": ["2.9534 -2.9534 0.0000", "-2.9534 0.0000 -2.9533", "2.9534 2.9534 0.0000"], "supercell_matrix": [[-3, -6, -3], [-3, 0, 3], [-3, 0, -3]], "nearest_image_Å": 17.7}, "run_times": ["a rough start in PBEsol or PBEsol+U, an HSE06 relaxation, and the couplings in HSE06 and then in the three other methods, and in PBEsol on a mesh, in VASP (216 atoms): 11,774 s on 32 vCPUs (AMD EPYC)."]}